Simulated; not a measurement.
{"formula": "CaTe2O5", "space_group": "P2_1/c", "property": "the electronic and static permittivities, Born charges and optical vibrations at Γ", "method": {"name": "the dielectric response, starting from the crystal as relaxed in HSE06", "program": "our DFT code", "run_in": "HSE06", "by_quantity": ["birefringence: HSE06, of the electrons alone, at long wavelengths; in size", "refractive index: HSE06, of the electrons alone, at long wavelengths"], "in_general": "Perturbation theory gives the electronic permittivity and, except in most magnets, the Born charges. Where it can't take the ground state's functional, another stands in. Harmonic vibrations give the ions' part. Against measurements, r²SCAN's electronic permittivity was typically 5% off (HSE06's 2%), at worst 31% high or 66% low, and the top frequency 3%. Across 120 crystals, r²SCAN's static permittivity was typically 4% off below 20, and 21% above. Our DFT code gives the electrons' response and force constants. A repeat uses VASP. Our own scripts take slopes where runs give only forces or Berry phases, impose symmetry and sum rules, find the modes, and apply Gonze and Lee's formulas.", "caveats": ["Our DFT code calculated the response to a field and the vibrations at Γ by perturbation theory in HSE06, for the relaxed crystal. The force constants come from a coarser k-mesh than usual, and are corrected by the change that r²SCAN shows between the two. The field's k-mesh was a little too coarse. So the response is corrected by two thirds of the change that r²SCAN shows from that mesh to a converged one, since HSE06's electronic permittivity changed by about that share in our tests.", "Those differ slightly, which adds to the error of any difference between the runs, and can by itself fail a check."]}, "structure": {"cell": {"a": 9.556, "b": 5.808, "c": 11.063, "beta": 114.26}, "sites": [["Ca", "4e", 0.0267, 0.1971, 0.1411], ["Te", "4e", 0.2567, 0.6803, 0.2176], ["Te", "4e", 0.3499, 0.1372, 0.489], ["O", "4e", 0.1175, 0.643, 0.5844], ["O", "4e", 0.1336, 0.5164, 0.2802], ["O", "4e", 0.2095, 0.5202, 0.8431], ["O", "4e", 0.2251, 0.0835, 0.595], ["O", "4e", 0.4761, 0.6062, 0.0889]], "relaxed_in": "HSE06", "starting_structure": "a measured one from the Crystallography Open Database"}, "values": {"electronic_permittivity": 3.28, "static_permittivity": 12.1, "refractive_index": 1.812, "birefringence": 0.155, "lowest_optical_vibration_at_Γ_in_cm⁻¹": 51, "highest_vibration_at_Γ_without_the_longitudinal_shift_in_cm⁻¹": 815, "highest_vibration_at_Γ_with_the_longitudinal_shift_in_cm⁻¹": 816}, "notes_on_the_results": {"notes": ["Our DFT code calculated the response to a field and the vibrations at Γ by perturbation theory in HSE06, for the relaxed crystal. The force constants come from a coarser k-mesh than usual, and are corrected by the change that r²SCAN shows between the two. The field's k-mesh was a little too coarse. So the response is corrected by two thirds of the change that r²SCAN shows from that mesh to a converged one, since HSE06's electronic permittivity changed by about that share in our tests. Uncorrected, its mean is 3.28.", "Electronic permittivity ε∞, with the ions held: 3.06 along b, and from 3.17 to 3.63 in the plane of a and c, with a mean of 3.28. Well below the gap and above the vibrations, the mean gives a refractive index of 1.812, and the birefringence is 0.155.", "Born charges in e, as means over directions, with their range over an element's sites: Ca +2.62, Te +3.49 to +3.52, O −2.24 to −1.73.", "Static permittivity, with the ions free and the cell held: 9.35 along b, and from 8.07 to 19.0 in the plane of a and c, with a mean of 12.1. Of the 8.85 that the ions add to the mean, 1.68 comes from the vibration at 57 cm⁻¹ (kinetic energy 68% Te, 20% O and 12% Ca), 0.82 from that at 247 cm⁻¹ (68% Ca, 17% Te and 15% O) and 0.73 from that at 329 cm⁻¹ (77% O, 12% Ca and 10% Te). The lowest vibration that adds 0.1 or more is at 53 cm⁻¹ (78% Te and 17% O), and adds 0.10. The polar vibrations' mean frequency, weighted by what each adds and taken over inverse squares, is 99 cm⁻¹.", "Optical vibrations at Γ, without the longitudinal shift, run from 51 to 815 cm⁻¹, and number 93. The lowest one's kinetic energy is 69% Te, 19% O and 12% Ca, and the highest one's 92% O. With the field that a long polar wave brings, the highest frequency in any direction is 816 cm⁻¹."]}, "run_times": {"this_calculation": ["Our DFT code, HSE06 DFPT Γ-point phonons with their ground state (32 atoms, 9 k-points): 13 min on 32 vCPUs (Intel Xeon).", "Our DFT code, r²SCAN DFPT Γ-point phonons with their ground state, 2 runs (32 atoms): 59 s (9 k-points) and 1.7 min (16 k-points) on 16 vCPUs.", "Our DFT code, HSE06 single point (32 atoms, 9 k-points): 18 s on 16 vCPUs (AMD EPYC).", "Our DFT code, HSE06 DFPT permittivity and Born charges with their ground state (32 atoms, 9 k-points): 16 min on 32 vCPUs (AMD EPYC).", "Our DFT code, r²SCAN DFPT permittivity and Born charges with their ground state (32 atoms, 9 k-points): 2.4 min on 16 vCPUs (AMD EPYC).", "Our DFT code, r²SCAN DFPT permittivity and Born charges with their ground state (32 atoms, 16 k-points, 16-point k-mesh for the density and further k-points of its own for the field's response): 20 s on 16 vCPUs (AMD EPYC).", "Together these used 17 vCPU-hours."]}}